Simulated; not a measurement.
{"material": "β-Al₀.₇₅In₀.₂₅GaO₃/β-Ga₂O₃ on β-Ga₂O₃(001)", "family": "junctions of β-Ga₂O₃'s alloys", "design": {"substrate": "beta-Ga2O3", "face": "001", "first": "beta-Al0.75In0.25GaO3", "second": "beta-Ga2O3"}, "junction": "β-Al₀.₇₅In₀.₂₅GaO₃/β-Ga₂O₃ on β-Ga₂O₃(001)", "structure": "β-gallia", "substrate": "β-Ga₂O₃", "face": "(001)", "method": {"program": "dft", "version": "0.2.0 for most permittivities and relaxations of superlattices", "settings": "PAW at 520 eV. Each layer is relaxed in r²SCAN as a strained bulk crystal. Its band edges are those of a dielectric-dependent hybrid, which is PBE0 with its share of exact exchange set once to the inverse of the layer's electronic permittivity in r²SCAN. r²SCAN adds the shifts from a finer k-mesh and from spin–orbit coupling. The potentials at the atoms of an r²SCAN superlattice line up the two layers, whose middles are held while the interfaces relax, and the barriers are the mean of its two interfaces'."}, "check_against_measurements": {"summary": "The barrier for electrons was compared with 10 measured junctions of β-(Al,Ga)₂O₃ on β-Ga₂O₃ (Bhuiyan et al., 2020, 2021 and 2023; Wakabayashi et al., 2018), each a valence offset from photoemission plus measured gaps, with up to 52% Al, which was rounded to eighths. Its mean error was 0.07 eV in a value and 0.12 eV in a change between two junctions, but nine of the ten come from one laboratory and are uncertain by 0.15 to 0.2 eV, and four are on (100), which isn't offered here since its calculated value depends by up to 0.2 eV on where the alloy's cell is cut. The barrier for holes, on which the type of alignment rests, failed its check, and the face's effect, alloys with In or more Al, other substrates and the gaps are unchecked.", "properties": {"barrier for electrons": {"bar": "met", "least_change_taken_as_resolved": "0.2 eV"}}, "failed": {"barrier for holes": "an error in a change of 0.133 eV, against a bar of 0.06 and 0.125 for predicting no change"}}, "warnings": "An alloy is one small ordered cell, the interfaces are undoped, and the atoms don't vibrate. Whether a layer could be grown, or would relax its strain, separate or take another structure, is untested.", "definitions": "The barrier for electrons is the second layer's conduction edge less the first's, and that for holes is the first's valence edge less the second's. Of the four methods, the last is the result, and the only one that the check against measurements speaks of. The substrate only sets the lattice in the plane. Strain is positive under tension, against a lattice that in an alloy is interpolated linearly between calculated ones.", "barriers_from_the_first_layer_into_the_second_eV": {"r²SCAN": {"electrons": -0.416, "holes": 0.14}, "HSE06": {"electrons": -0.363, "holes": 0.131}, "dielectric-dependent hybrid": {"electrons": -0.443, "holes": -0.012}, "that hybrid with spin–orbit coupling": {"electrons": -0.443, "holes": -0.013}}, "calculated_alignment": "between straddling and staggered, as one barrier is under 0.1 eV", "layers": [{"material": "β-Al₀.₇₅In₀.₂₅GaO₃", "is_an_ordered_model_of_an_alloy": true, "strains_along_the_cell_vectors_in_the_plane_percent": [-0.11, 0.07], "principal_strains_in_the_plane_percent": [-0.11, 0.07], "strain_along_the_growth_percent": 0.21, "mean_bonds_A": {"In–O": 2.134, "Al–O": 1.952, "Ga–O in tetrahedra": 1.848}, "electronic_permittivity_r2scan": 3.5, "share_of_exact_exchange": 0.286, "orbitals_of_the_edges_r2scan": {"valence": {"O 2p": 0.982, "Ga 3d": 0.009}, "conduction": {"O 2s": 0.293, "O 2p": 0.071, "In 5s": 0.152, "Al 3s": 0.125, "Ga 4s": 0.345, "Ga 4p": 0.008}}, "gap_eV": {"r²SCAN": 3.299, "HSE06": 4.403, "dielectric-dependent hybrid": 5.495, "that hybrid with spin–orbit coupling": 5.496}, "structure_before_relaxing_A": {"symbols": ["O", "O", "O", "O", "O", "O", "O", "O", "O", "O", "O", "O", "In", "Al", "Al", "Al", "Ga", "Ga", "Ga", "Ga"], "cell": [[12.254, 0.0, 0.0], [0.0, 3.039, 0.0], [-1.343293, 0.0, 5.632885]], "positions": [[1.874148, 0.0, 0.619617], [8.001148, 1.5195, 0.619617], [5.732758, 0.0, 1.447651], [11.859758, 1.5195, 1.447651], [9.547039, 0.0, 2.461571], [3.420039, 1.5195, 2.461571], [1.363668, 0.0, 3.171314], [7.490668, 1.5195, 3.171314], [5.177949, 0.0, 4.185233], [-0.949051, 1.5195, 4.185233], [9.036559, 0.0, 5.013267], [2.909559, 1.5195, 5.013267], [7.665846, 0.0, 1.768726], [1.538846, 1.5195, 1.768726], [3.244861, 0.0, 3.864159], [9.371861, 1.5195, 3.864159], [10.875765, 0.0, 1.154741], [4.748765, 1.5195, 1.154741], [0.034942, 0.0, 4.478143], [6.161942, 1.5195, 4.478143]]}, "structure_after_relaxing_A": {"symbols": ["O", "O", "O", "O", "O", "O", "O", "O", "O", "O", "O", "O", "In", "Al", "Al", "Al", "Ga", "Ga", "Ga", "Ga"], "cell": [[12.254, 0.0, 0.0], [0.0, 3.039, 0.0], [-1.369982, 0.0, 5.64398]], "positions": [[1.860634, -0.0, 0.684577], [8.053417, 1.5195, 0.452719], [5.545358, 0.0, 1.35863], [11.956589, 1.5195, 1.500526], [9.674796, -0.0, 2.593518], [3.307702, 1.5195, 2.451292], [1.361342, 0.0, 3.170781], [7.562105, 1.5195, 3.339282], [5.035509, 0.0, 4.094743], [-0.94252, 1.5195, 4.248225], [9.186538, 0.0, 5.064156], [2.862041, 1.5195, 4.898845], [7.629882, -0.0, 1.793248], [1.511179, 1.5195, 1.809428], [3.173272, 0.0, 3.794444], [9.465097, 1.5195, 3.966608], [10.953146, -0.0, 1.218955], [4.554467, 1.5195, 1.057027], [0.052986, -0.0, 4.530886], [6.03664, 1.5195, 4.411907]]}}, {"material": "β-Ga₂O₃", "is_an_ordered_model_of_an_alloy": false, "strains_along_the_cell_vectors_in_the_plane_percent": [0.0, 0.0], "principal_strains_in_the_plane_percent": [0.0, 0.0], "strain_along_the_growth_percent": -0.01, "mean_bonds_A": {"Ga–O": 1.998, "Ga–O in tetrahedra": 1.844}, "electronic_permittivity_r2scan": 3.77, "share_of_exact_exchange": 0.265, "orbitals_of_the_edges_r2scan": {"valence": {"O 2p": 0.986, "Ga 4p": 0.005, "Ga 3d": 0.007}, "conduction": {"O 2s": 0.318, "O 2p": 0.009, "Ga 4s": 0.66, "Ga 4p": 0.012}}, "gap_eV": {"r²SCAN": 3.023, "HSE06": 4.17, "dielectric-dependent hybrid": 5.04, "that hybrid with spin–orbit coupling": 5.041}, "structure_before_relaxing_A": {"symbols": ["O", "O", "O", "O", "O", "O", "O", "O", "O", "O", "O", "O", "Ga", "Ga", "Ga", "Ga", "Ga", "Ga", "Ga", "Ga"], "cell": [[12.254, 0.0, 0.0], [0.0, 3.039, 0.0], [-1.386625, 0.0, 5.641077]], "positions": [[1.869381, 0.0, 0.620518], [7.996381, 1.5195, 0.620518], [5.721621, 0.0, 1.449757], [11.848621, 1.5195, 1.449757], [9.528103, 0.0, 2.465151], [3.401103, 1.5195, 2.465151], [1.339272, 0.0, 3.175926], [7.466272, 1.5195, 3.175926], [5.145753, 0.0, 4.19132], [-0.981247, 1.5195, 4.19132], [8.997993, 0.0, 5.020559], [2.870993, 1.5195, 5.020559], [7.65224, 0.0, 1.771298], [1.52524, 1.5195, 1.771298], [3.215135, 0.0, 3.869779], [9.342135, 1.5195, 3.869779], [10.866882, 0.0, 1.156421], [4.739882, 1.5195, 1.156421], [0.000493, 0.0, 4.484656], [6.127493, 1.5195, 4.484656]]}, "structure_after_relaxing_A": {"symbols": ["O", "O", "O", "O", "O", "O", "O", "O", "O", "O", "O", "O", "Ga", "Ga", "Ga", "Ga", "Ga", "Ga", "Ga", "Ga"], "cell": [[12.254, 0.0, 0.0], [0.0, 3.039, 0.0], [-1.386338, 0.0, 5.640738]], "positions": [[1.861229, -0.0, 0.615715], [7.988229, 1.5195, 0.615715], [5.726313, -0.0, 1.445238], [11.853313, 1.5195, 1.445238], [9.524832, -0.0, 2.462098], [3.397832, 1.5195, 2.462098], [1.34283, -0.0, 3.178639], [7.46983, 1.5195, 3.178639], [5.141349, -0.0, 4.1955], [-0.985651, 1.5195, 4.1955], [9.006433, -0.0, 5.025023], [2.879433, 1.5195, 5.025023], [7.636168, -0.0, 1.773907], [1.509168, 1.5195, 1.773907], [3.231494, -0.0, 3.866831], [9.358494, 1.5195, 3.866831], [10.86025, -0.0, 1.157464], [4.73325, 1.5195, 1.157464], [0.007411, -0.0, 4.483274], [6.134411, 1.5195, 4.483274]]}}], "superlattice": {"thicknesses_A": {"β-Al₀.₇₅In₀.₂₅GaO₃": 14.1, "β-Ga₂O₃": 14.1}, "atoms_held": [1, 4, 7, 10, 13, 16, 19, 21, 23, 25, 26, 28, 31, 34, 37, 39, 41, 44, 46, 48, 51, 53, 54, 56, 58, 60, 63, 66, 69, 72, 75, 78, 80, 82, 85, 88, 91, 93, 95, 98], "structure_before_relaxing_A": {"symbols": ["O", "O", "O", "O", "O", "O", "O", "O", "O", "O", "O", "O", "O", "O", "O", "O", "O", "O", "O", "O", "O", "O", "O", "O", "O", "O", "O", "O", "O", "O", "In", "In", "In", "Al", "Al", "Al", "Al", "Al", "Al", "Al", "Ga", "Ga", "Ga", "Ga", "Ga", "Ga", "Ga", "Ga", "Ga", "Ga", "O", "O", "O", "O", "O", "O", "O", "O", "O", "O", "O", "O", "O", "O", "O", "O", "O", "O", "O", "O", "O", "O", "O", "O", "O", "O", "O", "O", "O", "O", "Ga", "Ga", "Ga", "Ga", "Ga", "Ga", "Ga", "Ga", "Ga", "Ga", "Ga", "Ga", "Ga", "Ga", "Ga", "Ga", "Ga", "Ga", "Ga", "Ga"], "cell": [[12.254, 0.0, 0.0], [0.0, 3.039, 0.0], [5.3632, 0.0, 28.211795]], "positions": [[1.860634, 0.0, 0.684577], [12.744652, 0.0, 6.328557], [11.37467, 0.0, 11.972537], [8.053417, 1.5195, 0.452719], [6.683435, 1.5195, 6.096699], [5.313453, 1.5195, 11.740679], [5.545358, 0.0, 1.35863], [4.175376, 0.0, 7.00261], [2.805394, 0.0, 12.64659], [11.956589, 1.5195, 1.500526], [10.586607, 1.5195, 7.144506], [9.216625, 1.5195, 12.788486], [9.674796, 0.0, 2.593518], [8.304814, 0.0, 8.237498], [6.934832, 0.0, 13.881478], [3.307702, 1.5195, 2.451292], [1.93772, 1.5195, 8.095272], [12.821738, 1.5195, 13.739252], [1.361342, 0.0, 3.170781], [12.24536, 0.0, 8.814761], [7.562105, 1.5195, 3.339282], [6.192123, 1.5195, 8.983262], [5.035509, 0.0, 4.094743], [3.665527, 0.0, 9.738723], [11.31148, 1.5195, 4.248225], [9.941498, 1.5195, 9.892205], [9.186538, 0.0, 5.064156], [7.816556, 0.0, 10.708136], [2.862041, 1.5195, 4.898845], [13.746059, 1.5195, 10.542825], [7.629882, 0.0, 1.793248], [6.2599, 0.0, 7.437228], [4.889918, 0.0, 13.081208], [1.511179, 1.5195, 1.809428], [12.395197, 1.5195, 7.453408], [11.025215, 1.5195, 13.097388], [3.173272, 0.0, 3.794444], [1.80329, 0.0, 9.438424], [9.465097, 1.5195, 3.966608], [8.095115, 1.5195, 9.610588], [10.953146, 0.0, 1.218955], [9.583164, 0.0, 6.862935], [8.213182, 0.0, 12.506915], [4.554467, 1.5195, 1.057027], [3.184485, 1.5195, 6.701007], [14.068503, 1.5195, 12.344987], [12.306986, 0.0, 4.530886], [10.937004, 0.0, 10.174866], [6.03664, 1.5195, 4.411907], [4.666658, 1.5195, 10.055887], [9.997105, 0.0, 17.546034], [8.610767, 0.0, 23.186772], [3.870105, 1.5195, 17.546034], [14.737767, 1.5195, 23.186772], [13.862189, 0.0, 18.375557], [12.475851, 0.0, 24.016295], [7.735189, 1.5195, 18.375557], [6.348851, 1.5195, 24.016295], [5.406708, 0.0, 19.392417], [16.27437, 0.0, 25.033155], [11.533708, 1.5195, 19.392417], [10.14737, 1.5195, 25.033155], [10.865044, 0.0, 14.46822], [9.478706, 0.0, 20.108958], [8.092368, 0.0, 25.749696], [4.738044, 1.5195, 14.46822], [15.605706, 1.5195, 20.108958], [14.219368, 1.5195, 25.749696], [14.663563, 0.0, 15.485081], [13.277225, 0.0, 21.125819], [11.890887, 0.0, 26.766557], [8.536563, 1.5195, 15.485081], [7.150225, 1.5195, 21.125819], [5.763887, 1.5195, 26.766557], [6.274647, 0.0, 16.314604], [4.888309, 0.0, 21.955342], [15.755971, 0.0, 27.59608], [12.401647, 1.5195, 16.314604], [11.015309, 1.5195, 21.955342], [9.628971, 1.5195, 27.59608], [15.772044, 0.0, 18.704226], [14.385706, 0.0, 24.344964], [9.645044, 1.5195, 18.704226], [8.258706, 1.5195, 24.344964], [12.753708, 0.0, 15.156412], [11.36737, 0.0, 20.79715], [9.981032, 0.0, 26.437888], [6.626708, 1.5195, 15.156412], [5.24037, 1.5195, 20.79715], [16.108032, 1.5195, 26.437888], [6.742126, 0.0, 18.087783], [5.355788, 0.0, 23.728521], [12.869126, 1.5195, 18.087783], [11.482788, 1.5195, 23.728521], [9.529625, 0.0, 15.772855], [8.143287, 0.0, 21.413593], [6.756949, 0.0, 27.054331], [3.402625, 1.5195, 15.772855], [14.270287, 1.5195, 21.413593], [12.883949, 1.5195, 27.054331]]}, "structure_after_relaxing_A": {"symbols": ["O", "O", "O", "O", "O", "O", "O", "O", "O", "O", "O", "O", "O", "O", "O", "O", "O", "O", "O", "O", "O", "O", "O", "O", "O", "O", "O", "O", "O", "O", "In", "In", "In", "Al", "Al", "Al", "Al", "Al", "Al", "Al", "Ga", "Ga", "Ga", "Ga", "Ga", "Ga", "Ga", "Ga", "Ga", "Ga", "O", "O", "O", "O", "O", "O", "O", "O", "O", "O", "O", "O", "O", "O", "O", "O", "O", "O", "O", "O", "O", "O", "O", "O", "O", "O", "O", "O", "O", "O", "Ga", "Ga", "Ga", "Ga", "Ga", "Ga", "Ga", "Ga", "Ga", "Ga", "Ga", "Ga", "Ga", "Ga", "Ga", "Ga", "Ga", "Ga", "Ga", "Ga"], "cell": [[12.254, 0.0, 0.0], [0.0, 3.039, 0.0], [5.3632, 0.0, 28.211795]], "positions": [[1.840851, -0.0, 0.693107], [12.744652, 0.0, 6.328557], [11.378577, 0.0, 11.964118], [8.122143, 1.5195, 0.45196], [6.683435, 1.5195, 6.096699], [5.295549, 1.5195, 11.733629], [5.566239, -0.0, 1.391709], [4.175376, 0.0, 7.00261], [2.772777, -0.0, 12.639927], [11.948224, 1.5195, 1.486222], [10.586607, 1.5195, 7.144506], [9.215839, 1.5195, 12.77465], [9.68114, -0.0, 2.605802], [8.304814, 0.0, 8.237498], [6.908193, 0.0, 13.804638], [3.302371, 1.5195, 2.463717], [1.93772, 1.5195, 8.095272], [12.81619, 1.5195, 13.728373], [1.357084, -0.0, 3.171608], [12.24536, 0.0, 8.814761], [7.561992, 1.5195, 3.334863], [6.192123, 1.5195, 8.983262], [5.03075, -0.0, 4.103023], [3.665527, 0.0, 9.738723], [11.312867, 1.5195, 4.248745], [9.941498, 1.5195, 9.892205], [9.186538, 0.0, 5.064156], [7.812462, 0.0, 10.693137], [2.862041, 1.5195, 4.898845], [13.739284, 1.5195, 10.534182], [7.652379, 0.0, 1.780641], [6.2599, 0.0, 7.437228], [4.840938, -0.0, 13.061615], [1.503836, 1.5195, 1.808785], [12.395197, 1.5195, 7.453408], [11.025548, 1.5195, 13.087402], [3.168933, -0.0, 3.801651], [1.80329, 0.0, 9.438424], [9.463921, 1.5195, 3.968327], [8.095115, 1.5195, 9.610588], [10.942396, -0.0, 1.221234], [9.583164, 0.0, 6.862935], [8.218704, 0.0, 12.478792], [4.576903, 1.5195, 1.108483], [3.184485, 1.5195, 6.701007], [14.051796, 1.5195, 12.334934], [12.306986, 0.0, 4.530886], [10.938444, 0.0, 10.168111], [6.03664, 1.5195, 4.411907], [4.664776, 1.5195, 10.047183], [10.022468, 0.0, 17.558411], [8.610767, 0.0, 23.186772], [3.855828, 1.5195, 17.555626], [14.737767, 1.5195, 23.186772], [13.862189, 0.0, 18.375557], [12.481835, -0.0, 24.027073], [7.735189, 1.5195, 18.375557], [6.343001, 1.5195, 24.00055], [5.406708, 0.0, 19.392417], [16.290007, -0.0, 25.052148], [11.533708, 1.5195, 19.392417], [10.137008, 1.5195, 25.015623], [10.847171, 0.0, 14.433349], [9.478706, 0.0, 20.108958], [8.069528, -0.0, 25.733724], [4.748445, 1.5195, 14.594951], [15.605706, 1.5195, 20.108958], [14.244906, 1.5195, 25.737672], [14.633436, -0.0, 15.452579], [13.277225, 0.0, 21.125819], [11.845391, -0.0, 26.747229], [8.578527, 1.5195, 15.531277], [7.150225, 1.5195, 21.125819], [5.805778, 1.5195, 26.785294], [6.30907, 0.0, 16.337716], [4.888309, 0.0, 21.955342], [15.843969, 0.0, 27.646156], [12.394502, 1.5195, 16.306429], [11.015309, 1.5195, 21.955342], [9.537617, 1.5195, 27.542651], [15.772044, 0.0, 18.704226], [14.410637, 0.0, 24.345818], [9.645044, 1.5195, 18.704226], [8.238542, 1.5195, 24.340378], [12.719743, -0.0, 15.134792], [11.36737, 0.0, 20.79715], [9.94405, -0.0, 26.39991], [6.68606, 1.5195, 15.203162], [5.24037, 1.5195, 20.79715], [16.143426, 1.5195, 26.479879], [6.750174, -0.0, 18.106346], [5.355788, 0.0, 23.728521], [12.861673, 1.5195, 18.08604], [11.482788, 1.5195, 23.728521], [9.564922, 0.0, 15.783885], [8.143287, 0.0, 21.413593], [6.786901, -0.0, 27.10793], [3.349155, 1.5195, 15.80764], [14.270287, 1.5195, 21.413593], [12.857475, 1.5195, 26.963309]]}}, "run_times": ["r²SCAN relaxation of a strained layer in the DFT code (20 atoms): 32 s on 16 vCPUs (AMD EPYC).", "r²SCAN bands and permittivity of a strained layer in the DFT code (20 atoms): 79 s on 16 vCPUs (AMD EPYC).", "r²SCAN, HSE06, dielectric-dependent hybrid and spin–orbit levels of a strained layer in the DFT code (20 atoms): 87 s on 16 vCPUs (AMD EPYC).", "r²SCAN relaxation of a strained layer in the DFT code (20 atoms): 25 s on 16 vCPUs (AMD EPYC).", "r²SCAN bands and permittivity of a strained layer in the DFT code (20 atoms): 334 s on 16 vCPUs (AMD EPYC).", "r²SCAN, HSE06, dielectric-dependent hybrid and spin–orbit levels of a strained layer in the DFT code (20 atoms): 135 s on 16 vCPUs (Intel Xeon).", "r²SCAN relaxation of the superlattice (100 atoms): 135 s on 16 vCPUs (Intel Xeon)."]}